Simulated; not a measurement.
{"formula": "SnGeSe2", "space_group": "P2_1/m", "property": "Mössbauer parameters", "of": {"nucleus": "119Sn"}, "method": {"name": "r²SCAN+rVV10", "program": "dft", "known_error": "These runs use's own PAW data, which differ from the ground state's."}, "notes": ["The parameters are for atoms at rest. Velocities are for the γ ray of 23.87 keV. The splitting has the sign of eQVzz, for the excited level's tabulated quadrupole moment Q of −132 mb (Stone, IAEA, INDC(NDS)-0833, 2021).", "The isomer shift is against CaSnO₃ or SnO₂, from the density at the nucleus by a straight line that is fitted to the measured shifts of 27 sites. How well it ranks similar crystals hasn't been tested.", "Spin–orbit coupling is left out, which can move the gradients at and beside Sn. In our tests it moved some heavy elements' by next to nothing, and Bi's in Bi₂Se₃ by over half."], "caution": "The crystal's structure or ground state is in some doubt; see the notes after the results.", "structure": {"cell": {"a": 7.085, "b": 4.08, "c": 7.252, "beta": 109.1}, "sites": [["Sn", "2e", 0.2338, 0.25, -0.0106], ["Ge", "2e", 0.7264, 0.25, 0.4942], ["Se", "2e", 0.0023, 0.25, 0.2528], ["Se", "2e", 0.4904, 0.25, 0.7199]], "relaxed_in": "r²SCAN+rVV10", "starting_structure": "a calculated one from the Alexandria database"}, "values": {"sites": {"Sn": {"isomer_shift_mm_per_s": 3.6, "quadrupole_splitting_mm_per_s": 0.19, "Vzz_1e21_V_per_m2": -2.14, "asymmetry": 0.56, "Vzz_axis": "at 49° to its shortest bond (to Se)"}}}, "ground_state": {"method": "r²SCAN+rVV10", "program": "dft", "energy_above_hull_meV_per_atom": 68, "magnetic_order": "none"}, "notes_on_the_results": {"notes": ["By Löwdin's projections in the DFT code, Sn's valence shell holds 1.86 s and 1.78 p electrons, of which the p orbital along the axis of Vzz holds 0.61 electrons, and the two across it 0.58 each on average. These counts move charge from anions to cations, so they compare only between sites with like neighbours, and to about 0.03 electron. In our tests an imbalance of under 0.2 electron followed the gradient poorly. In a few test crystals an s electron was worth about +3.6 mm/s of shift, and a p electron −0.4.", "The remaining notes are on the crystal's structure and ground state.", "Started from a learned potential's guess instead, DFT relaxes the crystal into another form, with space group P2_1/m and 24.98 Å³ per atom, which is 21 meV per atom lower.", "Another structure of this formula, one from the Materials Project in space group Pmc2_1, lies 47 meV per atom below the crystal.", "The ground state's bands, in r²SCAN+rVV10, touch or overlap only slightly, and that functional can close a real gap."]}, "run_times": {"this_property": ["r²SCAN+rVV10 single point with electric field gradients (8 atoms, 1,920 k-points): 2.4 min on 16 vCPUs (Intel Xeon).", "r²SCAN+rVV10 single point with electric field gradients on a coarser k-mesh as a check (8 atoms, 960 k-points): 2.2 min on 4 vCPUs (Intel Xeon).", "r²SCAN+rVV10 single point (8 atoms, 200 k-points): 27 s on 4 vCPUs (AMD EPYC).", "Together these used 49 vCPU-minutes."]}}